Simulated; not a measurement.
{"formula": "CsKBiO3", "space_group": "C2/c", "property": "electric field gradients and quadrupole couplings", "method": {"name": "r²SCAN", "program": "dft", "known_error": "In our tests on 74 crystals, 83 quadrupole couplings of various elements lay typically 10% from the measured ones, and within 25% four times in five, though small ones can be far off."}, "notes": ["The gradients are for atoms at rest. Vzz is the tensor's principal value of largest size. A coupling is the size of eQVzz/h, for the isotope's tabulated quadrupole moment Q (Stone, IAEA, INDC(NDS)-0833, 2021, and for Bi arXiv:2503.19488). A site's number counts its element's sites in the structure's order. The gradients are calculated with harder PAW data than usual, which can change the gradients at elements other than Bi by about a tenth.", "Spin–orbit coupling is left out, which can move the gradients at and beside Bi. In our tests it moved some heavy elements' by next to nothing, and Bi's in Bi₂Se₃ by over half."], "caution": "Some of these results are doubtful; see the notes after them.", "structure": {"cell": {"a": 6.534, "b": 12.763, "c": 6.364, "beta": 97.48}, "sites": [["Cs", "4e", 0, 0.2536, 0.25], ["K", "4e", 0, 0.5805, 0.25], ["Bi", "4e", 0, 0.9442, 0.25], ["O", "4e", 0, 0.7827, 0.25], ["O", "8f", 0.2057, 0.0264, 0.4978]], "relaxed_in": "r²SCAN", "starting_structure": "a calculated one from the Alexandria database"}, "values": {"sites": {"Cs": {"Vzz_1e21_V_per_m2": 9.92, "asymmetry": 0.16, "isotope": "133Cs", "quadrupole_coupling_size_MHz": 0.822, "highest_NQR_line_MHz": 0.176}, "K": {"Vzz_1e21_V_per_m2": 1.31, "asymmetry": 0.69, "isotope": "39K", "quadrupole_coupling_size_MHz": 1.91, "highest_NQR_line_MHz": 1.03}, "Bi": {"Vzz_1e21_V_per_m2": -28.7, "asymmetry": 0.6, "Vzz_axis": "along b (towards a neighbouring O)", "isotope": "209Bi", "quadrupole_coupling_size_MHz": 293, "highest_NQR_line_MHz": 47.4}, "O1": {"Vzz_1e21_V_per_m2": 9.41, "asymmetry": 0.29, "isotope": "17O", "quadrupole_coupling_size_MHz": 5.83, "highest_NQR_line_MHz": 1.72}, "O2": {"Vzz_1e21_V_per_m2": 11.4, "asymmetry": 0.06, "isotope": "17O", "quadrupole_coupling_size_MHz": 7.05, "highest_NQR_line_MHz": 2.11}}}, "ground_state": {"method": "r²SCAN", "program": "dft", "energy_above_hull_meV_per_atom": 69, "magnetic_order": "none"}, "notes_on_the_results": {"notes": ["By Löwdin's projections, Bi's p orbital along the axis of Vzz holds 0.59 electrons, and the two across it 0.57 each on average. These counts move charge from anions to cations, so they compare only between sites with like neighbours, and to about 0.03 electron. In our tests an imbalance of under 0.2 electron followed the gradient poorly.", "At Cs, K, O1 and O2, a coarser mesh of k-points may change the gradient by up to a quarter, or by 0.04 × 10²¹ V/m² where it is small.", "The remaining notes are on the crystal's structure and ground state.", "The ground state's bands, in r²SCAN, touch or overlap only slightly, and that functional can close a real gap."]}, "run_times": {"this_property": ["r²SCAN single point with electric field gradients, 2 runs (12 atoms, 800 eV cutoff): 25 s (360 k-points) and 63 s (720 k-points) on 16 vCPUs (Intel Xeon).", "r²SCAN single point (12 atoms, 360 k-points): 16 s on 16 vCPUs (Intel Xeon).", "Together these used 28 vCPU-minutes."]}}